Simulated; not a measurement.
{"step": "AlCl3* → AlCl2* + Cl*", "covered_by": "CH3O*, 12 in the cell, or 8.6 a nm²", "face": "Al₃Ta(110)", "about": "Part of a network of reactions for the thermal atomic layer deposition of Al3Ta on itself. The slab was cut from the crystal at rev-vdW-DF2's lattice (a = 3.846, c = 8.550 Å), and is 8.1 Å thick, with its lowest 57% of atoms held and Al outermost. In rev-vdW-DF2 it had the lowest surface energy of 23 endings of 9 low-index faces that aren't polar, each in its smallest cell, at chemical potentials midway between those of the film's equilibria with its two neighbouring solids. In rev-vdW-DF2's tests of this slab with Cl, CO and an adatom, a finer k-mesh than the energies' moved an energy of adsorption by up to 0.01 eV (0.7%), a wider cell (where the site was the same) by 0.01 eV (0.6%), and more held layers by 0.04 eV (2.3%), where the percentages are of those energies' mean size.", "method": "Plane-wave PAW DFT in our DFT code. rev-vdW-DF2 made the structures and vibrations, from starts that learned potentials proposed, and r²SCAN+rVV10, optB88-vdW and RPBE are single points on those structures. optB88-vdW is close kin to rev-vdW-DF2, so their agreement shows little. RPBE has no dispersion, so it binds large fragments too weakly, to the slab and to each other. A star marks what is adsorbed. Energies are electronic, with no zero-point energy unless they say so. PET-MAD ran with D3 dispersion. The slab is Al66Ta18, with its lowest 48 atoms held, in a cell of 1.40 nm² by 27.5 Å, with a dipole correction. Its k-mesh is 2×2 shifted for structures and 3×3 for energies, which are extrapolated from a Gaussian smearing of 0.2 eV. Each energy had a search for lower electronic states. rev-vdW-DF2's also tested for a magnet, and the other methods have spin only where it found one. In a bond or a structure the slab's atoms are marked (s) and the layer's (l), and z is from the slab's highest atom under the layer alone. Atoms count as bonded within 1.22 times the sum of their covalent radii plus 0.1 Å, and hollows of different stacking aren't told apart. Wavenumbers are with the slab held still, so by the reduced mass the stretch of a bond to one of its atoms is too low, by up to about half where that atom is much the lighter. The layer is held still too, so the stretch of a heavy atom's bond to one of its light atoms can be several times too low. The layer's copies are spectators, and whatever the equation names is added to them. Every structure has that same count, which stay whole on the slab but are arranged anew, and its energy is taken against the layer alone, as its own search arranged it, which needn't be the lowest way. What is added can squeeze the spectators into the rest of a small cell, which can cost more than on a wide face at this coverage. Only a metal atom that is added, bare or in a complex, may bond to spectators, and not if one of its ligands is their like. Any other bond to one counts as another species, and so as another step. Whether such a layer would form, or last at a process's temperature, isn't tested here. Each reactant and product is at its lowest found, in a cell of its own with the whole layer. But AlCl3* was sought by landing the free molecule, so a lower form may lie behind a barrier. A path may pass through such a form, and the values still count from the given one.", "the_layer_alone_in_rev-vdW-DF2": {"copies_by_their_bonds": {"O to 2 Al": 12}}, "search": "The learned potential PET-MAD began 18 scans and 40 guesses with the bonds half made, tried tops in 64 further arrangements of the spectators, and refined the lowest. DFT tried 1 of its lowest paths, and a lower one may exist. Moves between sites, of the spectators too, are taken to be faster than the step.", "known_errors": ["Against 15 barriers of small molecules on Ru, Rh, Ir and NiAl, derived from measurements (three are those of functionals that match molecular beams, one of them RPBE), the mean absolute error was 0.41 eV (46% of the mean size) in rev-vdW-DF2, 0.50 (55%) in r²SCAN+rVV10, 0.35 (39%) in optB88-vdW and 0.16 (18%) in RPBE. On average rev-vdW-DF2 put the 7 from the gas 0.56 eV (77%) too low, the 5 splittings on the surface 0.29 eV (31%) too low and the 3 recombinations 0.28 eV (22%) too high. In rev-vdW-DF2, 29 differences between them of over 0.2 eV (0.87 on average) were 58% off, and 86% had the right sign. So rev-vdW-DF2 missed our pass mark (0.2 eV and 25%, with differences under 50% off and 85% right in sign). RPBE met it. Trends between faces are barely tested. No measured case had a halogen, a precursor or a large ligand, or was on Mo or a silicide.", "In all 26 whole reactions that were checked against tabulated enthalpies (of metal halides, carbonyls and RuO₄), all four methods put the way from the gaseous precursor to the film too far uphill, by a mean 1.6 to 1.9 eV a molecule (47% to 57% of the mean size). Their spread doesn't show this error, and how it's shared among the steps is unknown.", "That check is of clean faces. Among spectators only two values were checked, water's binding among O on Ru and CO's barrier to burning among O on Rh (with 0.44 of a layer, against the measured 0.5), and the mean absolute error was 0.18 eV (20% of the mean size) in rev-vdW-DF2, 0.33 (37%) in r²SCAN+rVV10, 0.18 (21%) in optB88-vdW and 0.27 (30%) in RPBE. These are too few for a pass.", "A lower arrangement may exist. A fragment that is no step's reactant has seldom had such a start.", "Of 161 random states and tops on covered faces, a search twice as long from another seed found one lower by over 0.1 eV for 29 (18%), by 1.12 eV at most, and only a higher one for 25. It found one for 1 of the 2 that had none.", "In 14 random cases with no spin in the narrower cells, VASP's r²SCAN+rVV10 gave the saddles' heights over their two ends within 0.008 eV of this program's on average (1.0% of their mean size), and 0.04 eV at worst."], "outcome": "The top is a saddle that was converged on DFT's forces, with a negative curvature along its mode. DFT relaxations from its two sides gave the structures before and after it. Those could stop at 0.05 eV/Å, so either may be a shelf and no true minimum.", "top_above_the_reactants_eV": {"covered": {"r²SCAN+rVV10": 1.37, "optB88-vdW": 1.71, "RPBE": 3.36}, "clean": {"rev-vdW-DF2": 0.54, "r²SCAN+rVV10": 0.63, "optB88-vdW": 0.54, "RPBE": 0.44}}, "top_above_the_free_molecule_eV": {"covered": {"r²SCAN+rVV10": 0.77, "optB88-vdW": 1.03, "RPBE": 3.5, "signs": "agree"}, "clean": {"rev-vdW-DF2": -1.78, "r²SCAN+rVV10": -1.81, "optB88-vdW": -1.77, "RPBE": -1.01}}, "rise_of_the_top_from_the_clean_face_eV": {"r²SCAN+rVV10": 2.58, "optB88-vdW": 2.8, "RPBE": 4.52, "signs": "agree"}, "rates": {"about": "By transition-state theory, at kT/h over the highest in free energy of the top and the two sides, with no tunnelling, diffusion or count of equivalent paths. Where two fragments meet, a constant is per site, and is to be multiplied by both coverages. The adsorbate's atoms vibrate harmonically on a rigid slab, with imaginary modes and those under 50 cm⁻¹ raised to that, which understates the entropy of what is loosely bound. They leave out the layer's own vibrations and the entropy of its arrangements. The products apart have no energy here, so no rise to them is counted.", "°C": [200, 300, 400], "forward": {"rev-vdW-DF2_zero_point_change_to_the_top_eV": 0.01, "rev-vdW-DF2_prefactor_over_the_top_at_300_°C_per_s": "2.4e+10", "log10_rate_constant_per_s": {"rev-vdW-DF2": [-5.8, -3.0, -1.0], "r²SCAN+rVV10": [-4.3, -1.8, 0.0], "optB88-vdW": [-7.9, -4.7, -2.5], "RPBE": [-25.5, -19.3, -14.9], "range": [21.2, 17.5, 14.9], "range_without_RPBE": [3.6, 2.9, 2.5]}}, "from_the_gas": {"about": "Of an ideal gas that is trapped at every collision, and then either leaves or takes this step, on 15 sites a nm². It assumes a free way to where the path begins, which may be a ready hole in the layer, so the real chance may be orders of magnitude lower.", "collisions_per_site_and_s_at_10_Pa": [7000.0, 6400.0, 5900.0], "log10_chance_per_collision_if_the_way_in_is_free": {"rev-vdW-DF2": [-16.9, -14.9, -13.4], "r²SCAN+rVV10": [-14.6, -13.0, -11.8], "optB88-vdW": [-17.4, -15.3, -13.8], "RPBE": [-43.7, -37.0, -32.3], "range": [29.1, 24.0, 20.5], "range_without_RPBE": [2.8, 2.3, 2.0]}}}, "in_rev-vdW-DF2": {"apart": {"AlCl3*": "it lies clear of the slab"}, "along_the_path": {"before": {"eV_against_the_top_on_the_structures_mesh": -0.26, "parting_Al1–Cl2_Å": 2.44, "bonded": "Al to 2 Al and 1 Ta; Cl to 1 Al (×2); Al to a spectator's O"}, "top": {"eV_against_the_top_on_the_structures_mesh": 0.0, "parting_Al1–Cl2_Å": 3.0, "bonded": "Al to 2 Al and 1 Ta; Cl to 2 Al; Cl to 1 Al; Al to a spectator's O"}, "after": {"eV_against_the_top_on_the_structures_mesh": -0.01, "parting_Al1–Cl2_Å": 3.25, "bonded": "Al to 2 Al and 1 Ta; Cl to 2 Al; Cl to 1 Al; Al to a spectator's O"}}, "at_the_top": {"bonds_to_the_slab_Å": {"Al1–Al(s)": [2.83, 3.06], "Al1–Ta(s)": [2.88], "Cl2–Al(s)": [2.31, 2.6], "Cl3–Al(s)": [2.58]}, "own_bonds_Å": {"Al1–Cl3": 2.26, "Al1–Cl4": 2.25}, "bader_charge_e": -0.92, "bader_charges_e": {"Al1": 1.56, "Cl2": -0.84, "Cl3": -0.84, "Cl4": -0.8}, "work_function_eV": {"the_layer_alone": 2.62, "with_it": 3.18}, "wavenumbers_cm-1": "48 103 123 141 160 178 208 234 274 326 375 382", "to_the_nearest_spectators_Å": ["Al1–O(l) 1.89", "Cl2–H(l) 2.40", "Cl4–H(l) 2.51"], "structure_Å": "Al1 0.00 0.00 1.56; Cl2 -0.92 -2.83 1.95; Cl3 -1.70 1.23 2.39; Cl4 0.70 -0.70 3.58; Ta(s) -0.46 -0.31 -1.27; Al(s) -1.82 1.81 -0.12; Al(s) 1.04 2.01 -0.14; Al(s) 0.82 -2.66 0.02; Al(s) -1.81 -2.43 -0.14; O(l) 1.04 1.57 1.67; H(l) 0.99 -3.46 3.26; H(l) 2.72 -1.03 2.12"}}, "notes": ["AlCl3* is bound differently on the clean face (Al to 4 Al and 1 Ta; Cl to 1 Al (×2)), so the two faces' values are of unlike states.", "In RPBE the reactant lies above the free molecule at this structure, so barriers and rates from that state mean little there."], "doubts": ["Some of these results are doubtful; see the notes after them."], "notes_on_the_results": {"doubts": ["AlCl3*, with the layer, moves an atom of the slab by about 1.19 Å, so it doesn't simply lie on the face as that was cut.", "On PET-MAD 9 of 56 starts of AlCl3* broke up, so it may split where it reaches the slab, as most of those starts put it in a ready hole in the layer. Its state is only the lowest that stayed whole.", "On a rigid slab the saddle has no imaginary mode, so its lowest one is left out of the rates.", "The top, with the layer, moves an atom of the slab by about 1.2 Å, so it doesn't simply lie on the face as that was cut."]}, "run_times": ["a search for a fragment's layers with the learned potential PET-MAD (194 atoms): 5,577 s on 16 vCPUs (Intel Xeon).", "anneals by molecular dynamics, and relaxations with a learned potential, and not DFT (144 atoms): 123 s on one shared H100.", "relaxations with a learned potential, and not DFT (144 atoms): 2 s on one shared H100.", "rev-vdW-DF2 relaxation of a slab in our DFT code, 5 runs (144 atoms): 118 to 717 s each on 16 vCPUs (AMD EPYC, Intel Xeon).", "rev-vdW-DF2 single point on a slab in our DFT code, with a search for lower electronic states, 4 runs (144 to 148 atoms): 54 to 438 s each on 16 vCPUs (AMD EPYC, Intel Xeon).", "a search for a fragment's poses with the learned potential PET-MAD (88 atoms): 585 s on 16 vCPUs (Intel Xeon).", "a search for a step's saddles with the learned potential PET-MAD, 2 runs (88 to 148 atoms): 531 to 4,509 s each on 16 vCPUs (AMD EPYC, Intel Xeon).", "a search for a fragment's poses among spectators with the learned potential PET-MAD (148 atoms): 2,253 s on 16 vCPUs (AMD EPYC).", "rev-vdW-DF2 search for a saddle and its ends in our DFT code, with the learned potential PET-MAD choosing the steps (148 atoms): 803 s on 16 vCPUs (Intel Xeon).", "r²SCAN+rVV10 single point on a slab in our DFT code, with a search for lower electronic states, 2 runs (144 to 148 atoms): 189 to 299 s each on 16 vCPUs (AMD EPYC, Intel Xeon).", "optB88-vdW single point on a slab in our DFT code, with a search for lower electronic states, 2 runs (144 to 148 atoms): 102 to 106 s each on 16 vCPUs (Intel Xeon).", "RPBE single point on a slab in our DFT code, with a search for lower electronic states, 2 runs (144 to 148 atoms): 50 to 123 s each on 16 vCPUs (AMD EPYC, Intel Xeon).", "rev-vdW-DF2 force constants of an adsorbate by finite differences in our DFT code (148 atoms): 1,149 s on 16 vCPUs (Intel Xeon)."]}